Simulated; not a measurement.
{"formula": "PuRuF6", "space_group": "P-1", "property": "magnetic ground state among collinear orders", "method": {"name": "r²SCAN", "program": "dft", "known_error": "On compounds of Ce, Yb and the actinides in our tests, it told rightly whether a magnet has a net moment or is an antiferromagnet in 29 of 41, and gave moments to 30 of 43 that have no magnetic order."}, "notes": ["The moments are spins alone, and a site's is that within a sphere whose radius is about 0.4 of its atom's shortest bond. That holds only a third to three quarters of a 4d or 5d ion's spin.", "A label such as F1 counts that element's sites, in the structure's order.", "The values with spin–orbit coupling rest on a further run, with no atom moved and the spins started along c. All the others leave it out. A small change in an actinide's spin doesn't show that the coupling matters little.", "A partly filled 5f shell has several states in r²SCAN, and a calculation can end in one that is up to 0.1 eV per atom above the lowest, with another gap and another ranking of the magnetic orders. An order of the 5f electrons can distort a crystal far more here than it really does: in our tests it strained a cubic one by 3.5%.", "The moments on plutonium are the spins alone, without the orbital moment, which opposes the spin and is usually as large or larger. The real moments on plutonium, and their order, may be quite different, or they may vanish. With five 5f electrons plutonium's real moment is about 1 μB at most, and with six it is zero, so a larger spin here doesn't mean a larger real moment.", "r²SCAN puts the filled 5f levels of plutonium too high and the empty ones too low, so the real gap may be much wider than r²SCAN's, as it was by 1.5 to 2 eV in our tests of three dioxides.", "The ground state's two gaps alone don't show whether spin–orbit coupling has inverted the bands.", "With spin–orbit coupling a gap in r²SCAN is usually too narrow, unless the bands are inverted, so it needn't be nearer the real one than the gap without.", "The magnetic orders were compared without spin–orbit coupling, which is strong on Ru, and can change which is lowest."], "caution": "Some of these results are doubtful; see the notes after them.", "values": {"magnetic_order": "antiferromagnetic", "kind_of_order_is_decided_in_this_method": true, "net_moment_μB_per_formula_unit": 0.0, "site_moments_μB": {"Pu": [4.36, -4.36], "Ru": [0.61, -0.61], "F1": [0.03, -0.03], "F2": [0.03, -0.03]}, "with_spin_orbit": {"sizes_of_spin_moments_μB": {"Pu": 4.17, "Ru": 0.57}}, "without_it_on_the_same_k_points": {"sizes_of_spin_moments_μB": {"Pu": 4.36, "Ru": 0.61}}, "list_of_orders": [{"order": "Pu opposed to Ru (spins opposed in all of the Pu–Ru pairs at 3.98 Å, none of the Pu–Pu pairs at 5.20 Å and none of the Ru–Ru pairs at 5.20 Å)", "energy_meV_per_magnetic_atom": 0}, {"order": "the ground state's order (spins opposed in 2/3 of the Pu–Ru pairs at 3.98 Å, 2/3 of the Pu–Pu pairs at 5.20 Å and 2/3 of the Ru–Ru pairs at 5.20 Å)", "energy_meV_per_magnetic_atom": 8.5}, {"order": "spins opposed in half of the Pu–Ru pairs at 3.98 Å, none of the Pu–Pu pairs at 5.20 Å and none of the Ru–Ru pairs at 5.20 Å", "energy_meV_per_magnetic_atom": 17.1}]}, "structure": {"cell": {"a": 4.337, "b": 5.108, "c": 5.41, "alpha": 76.05, "beta": 72.19, "gamma": 85.13}, "sites": [["Pu", "1a", 0, 0, 0], ["Ru", "1h", 0.5, 0.5, 0.5], ["F", "2i", 0.163, 0.2392, 0.5475], ["F", "2i", 0.212, 0.6634, 0.786], ["F", "2i", 0.4541, 0.7939, 0.1781]], "relaxed_in": "r²SCAN", "starting_structure": "a calculated one from the Alexandria database"}, "ground_state": {"method": "r²SCAN", "program": "dft", "energy_above_hull_meV_per_atom": 103}, "notes_on_the_results": {"notes": ["By their coarse meshes of k-points, the list's energies can be several meV off.", "The crystal's relaxation began in space group R-3 with 8 atoms in the primitive cell, and didn't keep that symmetry.", "Spins are opposed in all of the Pu–Ru pairs at 3.54 Å and in all at 4.16 Å. The spins form alternating (1 0 −1) layers, 2.8 Å apart. The pairs that F bridges at over 140° are Pu–F–Ru at 4.16 Å (156°), all opposed.", "This is the lowest state found from 12 collinear starts. The list's distances and energies, per Pu or Ru atom, are from rougher runs with fewer k-points, on the structure to which parallel spins first relaxed. With the two compared states relaxed and with the full k-points, this state lies 1.2 meV per Pu or Ru atom below the state that parallel spins led to. The order that is lowest in the list ends 1.2 meV per Pu or Ru atom above this one. Some spins of a parallel start turned over by themselves, so there is no relaxed parallel state to compare with. The list leaves out further states, from +17.2 up.", "The state that parallel spins led to gains 81 meV per Pu or Ru atom on leaving the crystal's symmetry, under which the electrons share a degenerate level's orbitals equally. That comes from filling some of those orbitals rather than others, together with the distortion, and mostly from the filling if the atoms hardly move. The comparison of the orders allows for it."]}}